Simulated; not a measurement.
{"material": "amorphous Si₀.₈In₀.₂O₁.₉ on 4H-SiC", "family": "amorphous insulators on GaN and silicon carbide", "design": {"channel": "4H-SiC", "host": "Si", "guest": "In", "share": 0.2, "nitrogen": 0}, "what": "one cell of amorphous Si₀.₈In₀.₂O₁.₉", "formula": "In8O76Si32", "method": "Quenched from the melt with the learned potential PET-MAD, which also gave the vibrations, and relaxed with its cell in r²SCAN (our DFT code). The gap with vibrations is from one snapshot, so its difference from the gap at rest is noisy. A gap is at Γ. It passes over one filled level for every 20 anions, and up to as many empty ones that are spread over fewer than ten atoms. The optical permittivity is from r²SCAN in VASP.", "check_against_measurements": {"summary": "Barriers for holes were compared with 18 photoemission values from three groups, mostly of simple oxides on GaN. A change of insulator within one group's values was 0.63 eV off, against 1.03 eV for predicting no change, but among the metal oxides alone it was hardly better than predicting no change. Barriers for electrons failed the same check (1.6 eV off, no better than no change), and oxynitrides, the interface's own dipole and the other properties are unchecked.", "properties": {"barrier for holes": {"bar": "missed, with an error in a change of 0.63 eV, where 0.5 was allowed and predicting no change gives 1.03", "least_change_taken_as_resolved": "0.65 eV"}}, "failed": {"barrier for electrons": "an error in a change of 1.63 eV, against a bar of 0.50 and 1.60 for predicting no change"}}, "known_limit": "Against 12 measured cases on GaN and SiC, ten of this method's conduction edges were within about 0.8 eV, as often high as low. MgO's was about 3 eV too low, and that of an oxide of Al and Ti 1.5 eV too high. So a change in the barrier for electrons between insulators was no better than predicting none.", "caveats": ["By our own rule, a cell is partly crystallised if its cations' strongest Bragg peak is over half a perfect crystal's. Glassy ones have 0.15 to 0.4 of it, and some lie between.", "The hybrid's gaps of these glasses can miss those of real films by about 2 eV either way. Silica's is 9.9 eV against a measured 8.9 (Afanas'ev and Stesmans, 2000), and MgO's barriers on GaN are 2.3 eV for holes and 0.1 for electrons, against a measured 1.2 and 2.8 (Supardan and colleagues, 2019)."], "quench_ps": 13.8, "partly_crystallised": false, "density_g_cm3": 2.872, "optical_permittivity_zz": 2.35, "gap_ev": {"r2scan": 3.601, "hse06": 4.717, "dielectric_dependent_pbe0": 7.261, "dielectric_dependent_pbe0_with_vibrations": 7.068}, "cations": {"In": {"anions_around": 4.25, "median_bond_angstrom": 2.053}, "Si": {"anions_around": 4.0, "median_bond_angstrom": 1.619}}, "largest_force_left_ev_angstrom": 0.051, "structure_from_learned_potential": {"lattice_angstrom": [[12.204, 0.0, 0.0], [0.0, 12.204, 0.0], [0.0, 0.0, 12.204]], "sites_fractional": [["In", 0.6444, 0.5944, 0.7565], ["O", 0.5942, 0.2478, 0.6521], ["O", 0.8817, 0.2085, 0.2359], ["O", 0.3352, 0.4335, 0.7225], ["O", 0.2462, 0.41, 0.5222], ["O", 0.0406, 0.1186, 0.7053], ["Si", 0.9101, 0.5124, 0.1482], ["In", 0.7494, 0.0577, 0.4757], ["O", 0.3854, 0.3796, 0.9273], ["Si", 0.4049, 0.8351, 0.2609], ["O", 0.6753, 0.5073, 0.3957], ["O", 0.0284, 0.6448, 0.8125], ["Si", 0.2889, 0.2697, 0.2415], ["Si", 0.5866, 0.9591, 0.9323], ["O", 0.6071, 0.0753, 0.4062], ["O", 0.346, 0.9318, 0.1845], ["O", 0.3463, 0.8006, 0.6361], ["Si", 0.1263, 0.9876, 0.0178], ["O", 0.0399, 0.2799, 0.85], ["O", 0.538, 0.886, 0.6074], ["Si", 0.2755, 0.6271, 0.3382], ["In", 0.1824, 0.0245, 0.6883], ["O", 0.1758, 0.3421, 0.23], ["O", 0.3627, 0.5312, 0.3786], ["In", 0.0086, 0.8069, 0.829], ["Si", 0.9199, 0.8769, 0.0742], ["O", 0.8513, 0.7965, 0.99], ["O", 0.5097, 0.7851, 0.1953], ["O", 0.5214, 0.6952, 0.7176], ["O", 0.3474, 0.312, 0.3522], ["O", 0.8031, 0.3702, 0.5118], ["O", 0.8297, 0.1421, 0.8465], ["O", 0.4147, 0.1369, 0.5679], ["O", 0.1915, 0.5608, 0.2603], ["Si", 0.6117, 0.9564, 0.6963], ["Si", 0.4207, 0.37, 0.8002], ["O", 0.2458, 0.954, 0.9791], ["O", 0.0393, 0.4883, 0.1336], ["O", 0.4625, 0.4072, 0.5137], ["Si", 0.1612, 0.4649, 0.1747], ["Si", 0.3533, 0.409, 0.4426], ["O", 0.6854, 0.6895, 0.0918], ["Si", 0.1007, 0.7267, 0.4848], ["O", 0.7651, 0.3479, 0.7183], ["O", 0.1778, 0.2829, 0.6828], ["O", 0.8096, 0.7456, 0.3666], ["Si", 0.4851, 0.1711, 0.6721], ["In", 0.4683, 0.0151, 0.469], ["O", 0.0346, 0.0544, 0.3949], ["O", 0.9167, 0.8237, 0.1983], ["In", 0.9502, 0.0609, 0.2525], ["Si", 0.6236, 0.8006, 0.1331], ["Si", 0.299, 0.3518, 0.0245], ["Si", 0.2757, 0.7857, 0.748], ["O", 0.8627, 0.5727, 0.4835], ["Si", 0.3422, 0.958, 0.8865], ["O", 0.0155, 0.6851, 0.393], ["O", 0.6468, 0.2545, 0.8722], ["Si", 0.0544, 0.2508, 0.7221], ["Si", 0.8932, 0.6413, 0.3748], ["Si", 0.0785, 0.2263, 0.9639], ["O", 0.3519, 0.8299, 0.8471], ["Si", 0.1148, 0.6165, 0.717], ["O", 0.1361, 0.0122, 0.1489], ["O", 0.7049, 0.865, 0.2154], ["O", 0.6806, 0.5363, 0.6032], ["O", 0.3592, 0.2955, 0.1301], ["O", 0.4587, 0.9928, 0.9368], ["O", 0.0765, 0.679, 0.6056], ["O", 0.5516, 0.4185, 0.7807], ["O", 0.7382, 0.6384, 0.8824], ["O", 0.9948, 0.2576, 0.0595], ["O", 0.6612, 0.0625, 0.962], ["O", 0.2032, 0.2674, 0.9859], ["O", 0.163, 0.8609, 0.7491], ["O", 0.0415, 0.8792, 0.002], ["Si", 0.7821, 0.6758, 0.0002], ["O", 0.4205, 0.2428, 0.7645], ["O", 0.3081, 0.0421, 0.7917], ["Si", 0.2248, 0.4043, 0.653], ["Si", 0.8146, 0.8496, 0.2861], ["O", 0.4314, 0.888, 0.3769], ["O", 0.0903, 0.8585, 0.4902], ["O", 0.8872, 0.5694, 0.2649], ["O", 0.2178, 0.6783, 0.4454], ["O", 0.8711, 0.5914, 0.0491], ["O", 0.2082, 0.9457, 0.3359], ["O", 0.2076, 0.0341, 0.5285], ["O", 0.0824, 0.0921, 0.951], ["O", 0.9643, 0.3156, 0.651], ["O", 0.8347, 0.9645, 0.3519], ["O", 0.2758, 0.1372, 0.2496], ["O", 0.7787, 0.2238, 0.0408], ["O", 0.2359, 0.6603, 0.7564], ["Si", 0.7334, 0.1687, 0.9302], ["Si", 0.474, 0.7636, 0.6153], ["O", 0.5399, 0.0629, 0.7261], ["O", 0.828, 0.1666, 0.5867], ["O", 0.7259, 0.9826, 0.6343], ["O", 0.6056, 0.8677, 0.0229], ["Si", 0.2471, 0.0089, 0.2283], ["O", 0.6269, 0.9022, 0.8162], ["Si", 0.6428, 0.315, 0.7557], ["Si", 0.7566, 0.4945, 0.4981], ["Si", 0.1304, 0.976, 0.4396], ["In", 0.5372, 0.5507, 0.4753], ["O", 0.9191, 0.8958, 0.7329], ["O", 0.2429, 0.4647, 0.0684], ["O", 0.3294, 0.7256, 0.2706], ["O", 0.847, 0.3976, 0.1389], ["In", 0.8727, 0.0491, 0.7194], ["O", 0.9009, 0.004, 0.0971], ["O", 0.1295, 0.4879, 0.6906], ["Si", 0.8382, 0.2979, 0.6154], ["Si", 0.8745, 0.2691, 0.1199], ["O", 0.4875, 0.703, 0.501]]}, "structure_after_r2scan": {"lattice_angstrom": [[12.238, 0.192, 0.099], [0.192, 11.994, -0.244], [0.099, -0.244, 11.956]], "sites_fractional": [["In", 0.6409, 0.5887, 0.7549], ["O", 0.5995, 0.223, 0.6523], ["O", 0.8844, 0.2285, 0.2448], ["O", 0.3376, 0.416, 0.7306], ["O", 0.2566, 0.401, 0.5258], ["O", 0.0406, 0.1105, 0.6911], ["Si", 0.9167, 0.5244, 0.1454], ["In", 0.7103, 0.0755, 0.4747], ["O", 0.3925, 0.3764, 0.9398], ["Si", 0.4012, 0.8268, 0.2645], ["O", 0.6884, 0.5089, 0.3802], ["O", 0.0439, 0.6498, 0.8313], ["Si", 0.2877, 0.2531, 0.2462], ["Si", 0.5837, 0.9723, 0.9416], ["O", 0.5686, 0.0916, 0.4057], ["O", 0.3381, 0.9128, 0.1774], ["O", 0.355, 0.8067, 0.6377], ["Si", 0.1232, 0.9943, 0.0147], ["O", 0.0289, 0.2801, 0.8439], ["O", 0.5742, 0.8315, 0.6229], ["Si", 0.2778, 0.6204, 0.3491], ["In", 0.1904, 0.0202, 0.6767], ["O", 0.1759, 0.3325, 0.2419], ["O", 0.3642, 0.518, 0.3787], ["In", 0.008, 0.813, 0.8221], ["Si", 0.9185, 0.8874, 0.0739], ["O", 0.8514, 0.8058, 0.9862], ["O", 0.5119, 0.7775, 0.2012], ["O", 0.4966, 0.6537, 0.7096], ["O", 0.3579, 0.2957, 0.351], ["O", 0.8139, 0.3734, 0.4995], ["O", 0.8324, 0.1182, 0.8517], ["O", 0.3931, 0.1774, 0.5689], ["O", 0.1842, 0.5566, 0.2794], ["Si", 0.6098, 0.9436, 0.687], ["Si", 0.427, 0.3611, 0.8097], ["O", 0.2465, 0.9641, 0.9809], ["O", 0.0443, 0.4849, 0.1369], ["O", 0.4771, 0.3976, 0.5081], ["Si", 0.1612, 0.4583, 0.1887], ["Si", 0.3641, 0.3972, 0.4449], ["O", 0.6904, 0.6935, 0.0851], ["Si", 0.1043, 0.7345, 0.5014], ["O", 0.7611, 0.3448, 0.709], ["O", 0.1769, 0.2729, 0.6799], ["O", 0.8103, 0.7662, 0.3758], ["Si", 0.479, 0.1648, 0.6658], ["In", 0.4119, 0.0554, 0.4452], ["O", 0.0345, 0.0568, 0.4043], ["O", 0.9128, 0.8357, 0.1994], ["In", 0.9434, 0.0743, 0.2646], ["Si", 0.6208, 0.8033, 0.1331], ["Si", 0.2992, 0.3417, 0.0277], ["Si", 0.2846, 0.7878, 0.7515], ["O", 0.867, 0.5819, 0.4805], ["Si", 0.3441, 0.9686, 0.887], ["O", 0.0165, 0.7069, 0.4068], ["O", 0.6564, 0.2482, 0.8721], ["Si", 0.052, 0.2452, 0.7139], ["Si", 0.8976, 0.661, 0.3798], ["Si", 0.0752, 0.2323, 0.958], ["O", 0.3611, 0.8357, 0.8507], ["Si", 0.1254, 0.6166, 0.728], ["O", 0.1314, 0.0237, 0.1489], ["O", 0.6987, 0.8724, 0.2167], ["O", 0.6838, 0.5385, 0.594], ["O", 0.3487, 0.2637, 0.1254], ["O", 0.4564, 0.0131, 0.9382], ["O", 0.0776, 0.6824, 0.6205], ["O", 0.5535, 0.4095, 0.7817], ["O", 0.746, 0.641, 0.8715], ["O", 0.9977, 0.2669, 0.0626], ["O", 0.6601, 0.0701, 0.9851], ["O", 0.1995, 0.2744, 0.9716], ["O", 0.1698, 0.865, 0.754], ["O", 0.0408, 0.8856, 0.9999], ["Si", 0.7894, 0.681, 0.9923], ["O", 0.4367, 0.2289, 0.7817], ["O", 0.3055, 0.0481, 0.7898], ["Si", 0.2298, 0.3931, 0.6575], ["Si", 0.8079, 0.8647, 0.2884], ["O", 0.416, 0.8986, 0.3781], ["O", 0.1024, 0.8707, 0.5162], ["O", 0.8975, 0.5949, 0.261], ["O", 0.2212, 0.6801, 0.4596], ["O", 0.8833, 0.5992, 0.0407], ["O", 0.1888, 0.923, 0.3234], ["O", 0.2289, 0.0356, 0.5099], ["O", 0.0792, 0.0959, 0.944], ["O", 0.9649, 0.3124, 0.641], ["O", 0.8192, 0.9862, 0.3533], ["O", 0.2784, 0.1183, 0.2697], ["O", 0.7853, 0.2323, 0.0436], ["O", 0.248, 0.6603, 0.7567], ["Si", 0.7394, 0.1639, 0.9377], ["Si", 0.4753, 0.744, 0.6134], ["O", 0.5089, 0.0332, 0.6752], ["O", 0.8252, 0.1659, 0.5718], ["O", 0.7181, 0.9875, 0.6253], ["O", 0.5918, 0.8722, 0.0253], ["Si", 0.2393, 0.994, 0.2249], ["O", 0.6284, 0.926, 0.8185], ["Si", 0.6452, 0.3026, 0.7535], ["Si", 0.7652, 0.4997, 0.487], ["Si", 0.1327, 0.9749, 0.4379], ["In", 0.5451, 0.5412, 0.4627], ["O", 0.9166, 0.8869, 0.7154], ["O", 0.2518, 0.457, 0.0879], ["O", 0.3331, 0.7132, 0.2764], ["O", 0.8464, 0.414, 0.141], ["In", 0.8693, 0.0445, 0.701], ["O", 0.8987, 0.0173, 0.1017], ["O", 0.1367, 0.4849, 0.6974], ["Si", 0.8404, 0.2983, 0.6033], ["Si", 0.8768, 0.282, 0.1247], ["O", 0.4763, 0.6916, 0.4886]]}, "run_times": ["r²SCAN and HSE06 on the channel's crystal in our DFT code (8 atoms): 8 s on 16 vCPUs (Intel Xeon).", "melt, quench and vibrations of the glass with PET-MAD, 6 runs (116 atoms): 4,463 to 4,695 s each on 4 vCPUs (AMD EPYC).", "r²SCAN relaxation of the glass in our DFT code, 6 runs (116 atoms): 132 to 743 s each on 16 vCPUs (AMD EPYC, Intel Xeon).", "levels of the glass in our DFT code, once with HSE06 and twice with dielectric-dependent PBE0, 6 runs (116 atoms): 223 to 407 s each on 16 vCPUs (AMD EPYC).", "melt and quench of the insulator on the channel with PET-MAD, 10 runs (296 atoms): 887 to 1,722 s each on 16 vCPUs (AMD EPYC, Intel Xeon).", "r²SCAN relaxation of the stack in our DFT code, 10 runs (392 atoms): 212 to 530 s each on 16 vCPUs (AMD EPYC, Intel Xeon)."]}